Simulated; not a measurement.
{"material": "amorphous SiO₂/largely crystalline HfO₂ with an oxide layer of 75% Ge and 25% Sr", "family": "dipole layers between amorphous silica and largely crystalline hafnia", "design": {"dopant": "Ge", "codopant": "Sr", "share": 25}, "added_cations_1e14_per_cm2": {"Ge": 5.44, "Sr": 1.81}, "method": "Learned potentials made this structure. NEP89 quenched the two films, and PET-MAD relaxed them, and then, with every mass set to 25 u, melted the middle of the stack at 5000 K, held it at 3200 K for 4.5 ps, cooled it to 1400 K in 9 ps and then to 100 K, and relaxed it. r²SCAN at 500 eV (PAW, Γ point, dipole correction) then relaxed it for up to 12 steps, towards 0.12 eV/Å. Atoms tagged 0 stayed where the potentials put them, and those tagged 2 moved as one body. The undoped stacks' and crystalline oxides' values were calculated beforehand in the DFT code, with the same PAW files. A threshold shift is the vacuum step of a blank, which is the same stack with a layer of HfO₂, less this stack's.", "check_against_measurements": "This method missed its check: for six elements, differences between mean shifts were 0.32 V off, where 0.25 was allowed and predicting no change gives 0.44. That supports a large change's direction, and not its size. The other quantities are unchecked. No measured shift was compared for Ge. Measured with Sr alone, in other stacks: the most negative of five caps of unknown dose (Kirsch et al., Applied Physics Letters, 2008), whose shifts were 0.25 to 0.6 V in size (Sivasubramani et al., VLSI Symposium 2007).", "limits": "There is no silicon channel, gate metal or fixed charge, and the layer was put at the interface by hand. The potentials have no explicit long-range electrostatics. PET-MAD's energies favour large dipoles more than r²SCAN's do, so it probably exaggerates differences between layers. The slab's free faces can set its gap. The melt's height is fixed by an assumed volume for each oxide, which the added thickness mostly repeats.", "note": "This is one small glass. Its step scatters from glass to glass by 0.6 to 1.2 V, depending on the layer, so only the mean of many is a prediction. A state's shares are as the DFT code divides it among the atoms, and another division would give other shares.", "zero_of_the_shifts": "The blank only adds HfO₂ to HfO₂, which should shift nothing, yet its vacuum step lies 0.26 ± 0.05 V from that of the stack with no layer, for an unknown cause. So the zero of these shifts is unsure by about that much, and those from the blank were mostly more negative than the measured ones.", "threshold_shift_of_all_cells_V": {"mean": -0.5, "standard_error": 0.07, "cells": 128, "mean_from_the_stack_with_no_layer": -0.235}, "r2SCAN": {"vacuum_step_hafnia_less_silica_eV": -1.707, "slab_gap_eV": 3.82, "highest_filled_state_shares": {"O": 0.94, "Si": 0.04, "Hf": 0.0, "Sr": 0.01, "Ge": 0.0}, "lowest_empty_state_shares": {"O": 0.41, "Si": 0.0, "Hf": 0.59, "Sr": 0.0, "Ge": 0.0}, "threshold_shift_V": 0.279, "largest_force_left_eV_per_angstrom": 0.094, "dopants": {"Ge": {"effective_coordination_number": 4.12, "oxygen_bond_angstrom": 1.762, "share_of_its_oxygens_on_Si": 0.43, "share_of_its_oxygens_on_Hf": 0.48}, "Sr": {"effective_coordination_number": 5.34, "oxygen_bond_angstrom": 2.541, "share_of_its_oxygens_on_Si": 0.5, "share_of_its_oxygens_on_Hf": 0.58}}, "Si_O_Si_bridges": 39, "oxygens_on_one_Si": 18, "O_O_bonds": 0}, "structure_from_the_learned_potentials": {"cell_angstrom": [10.5, 10.5, 29.0], "elements": "O Si Si Si O O O Si O O O Si Si O Si O Si Si Si O Si O O Si O O O Si Si O O O O O Si O O Si O O Si O O O O Si O O Si O O O O Si O Si O O O Si Si O O Si O O O O O O O O O O O O O O O Hf O O O Hf O O O Hf O O Hf O Hf O O O O Hf O O O Hf O O Hf O O Hf Hf Hf O O O Hf O Hf O O O O O Hf Hf Hf Hf O O O Hf Hf O O Hf O O O Hf Hf Hf O Hf O O O O O Sr Sr O O Ge O Ge O Ge O Ge Ge O O O O O O Ge O", "tags": "0011110000011011100100011010011000111010011111001101010011111000110111101221211111121212122121112112222112212112212122121212211112221222112122211111111111111111111111", "positions_angstrom": [[3.377, 3.662, 5.817], [4.443, 4.417, 6.801], [7.313, 6.776, 8.853], [1.876, 10.223, 13.621], [6.577, 10.476, 14.563], [8.653, 3.748, 14.523], [4.053, 10.207, 8.266], [3.452, 9.07, 7.263], [10.32, 10.194, 5.631], [0.429, 7.787, 6.914], [9.6, 4.135, 7.129], [3.886, 8.723, 11.97], [4.457, 0.366, 9.664], [0.727, 4.237, 5.173], [5.971, 4.156, 16.228], [5.304, 8.896, 12.749], [9.386, 7.539, 13.103], [1.226, 7.245, 8.262], [0.24, 4.218, 8.247], [3.164, 5.433, 13.305], [5.361, 7.169, 6.745], [0.87, 9.965, 8.086], [9.397, 2.346, 5.14], [9.58, 8.468, 10.018], [0.768, 1.386, 9.883], [4.699, 8.564, 6.359], [8.199, 1.974, 10.316], [9.644, 3.925, 5.542], [10.428, 0.563, 8.761], [5.528, 5.179, 12.396], [9.452, 10.073, 9.654], [4.219, 6.012, 6.678], [7.773, 5.666, 7.773], [6.551, 6.678, 5.753], [1.086, 1.646, 11.485], [3.924, 1.891, 9.802], [10.018, 3.847, 9.64], [0.819, 9.331, 6.586], [3.277, 10.078, 19.034], [2.749, 7.837, 8.101], [1.814, 3.294, 6.02], [8.468, 7.856, 9.012], [0.969, 0.264, 12.37], [2.652, 8.908, 13.004], [6.618, 5.128, 15.122], [4.004, 5.654, 11.948], [6.019, 4.172, 6.408], [0.948, 5.666, 8.359], [7.043, 0.977, 10.848], [6.089, 0.462, 9.654], [9.992, 1.498, 7.507], [8.387, 6.336, 13.614], [1.41, 1.772, 5.61], [4.325, 3.461, 9.814], [2.364, 9.515, 6.135], [7.235, 5.285, 6.263], [3.87, 7.184, 11.423], [2.398, 2.381, 11.876], [0.536, 7.859, 9.612], [9.197, 3.15, 10.851], [8.214, 5.284, 14.849], [4.112, 3.984, 8.326], [5.928, 7.349, 8.273], [10.37, 1.303, 5.926], [6.982, 6.224, 10.318], [10.247, 2.559, 11.919], [1.483, 3.366, 7.618], [5.918, 3.513, 10.211], [3.86, 9.876, 10.818], [8.255, 4.2, 11.645], [3.609, 4.581, 10.775], [8.346, 4.826, 5.147], [0.262, 3.767, 18.275], [3.407, 5.353, 22.042], [10.406, 0.102, 22.039], [8.538, 1.365, 20.177], [6.906, 7.88, 21.852], [2.982, 4.746, 18.913], [1.752, 4.76, 16.312], [1.868, 6.374, 17.658], [5.157, 6.705, 20.248], [1.681, 1.955, 20.255], [10.467, 0.963, 18.41], [10.407, 3.879, 23.428], [9.332, 1.271, 14.012], [8.655, 2.585, 23.8], [10.373, 6.379, 18.274], [1.656, 1.215, 22.322], [2.67, 2.313, 17.706], [5.156, 7.837, 23.808], [3.407, 3.877, 23.425], [6.845, 6.682, 18.257], [5.158, 1.214, 22.322], [6.705, 9.728, 18.374], [1.738, 6.814, 20.297], [8.905, 5.679, 16.256], [3.405, 2.626, 21.839], [6.471, 0.871, 16.276], [5.17, 1.427, 19.902], [1.66, 5.025, 23.859], [3.406, 0.099, 22.036], [8.656, 6.471, 22.339], [1.656, 2.585, 23.793], [5.855, 2.644, 15.634], [1.573, 5.819, 14.435], [8.657, 10.282, 23.856], [10.407, 5.355, 22.047], [6.922, 8.051, 19.733], [10.405, 9.134, 23.435], [8.692, 0.147, 18.373], [1.906, 7.175, 15.904], [5.156, 2.584, 23.794], [10.399, 2.63, 21.841], [8.536, 5.483, 18.242], [5.157, 5.024, 23.858], [10.454, 7.736, 19.737], [10.397, 7.882, 21.853], [8.654, 7.838, 23.814], [1.4, 8.455, 18.527], [6.905, 2.628, 21.84], [4.8, 0.403, 17.155], [8.656, 1.218, 22.325], [6.942, 2.81, 19.578], [5.159, 6.466, 22.336], [6.908, 3.877, 23.427], [8.881, 9.039, 19.523], [5.205, 9.143, 20.171], [4.579, 4.793, 16.679], [3.31, 8.2, 19.778], [3.406, 9.133, 23.431], [6.908, 5.353, 22.044], [1.658, 10.28, 23.853], [10.304, 2.478, 19.706], [5.155, 10.28, 23.854], [1.654, 7.838, 23.806], [8.658, 5.026, 23.86], [4.981, 5.526, 18.545], [3.347, 2.91, 19.57], [6.907, 9.132, 23.434], [6.812, 4.199, 17.693], [1.657, 6.468, 22.336], [6.907, 0.1, 22.039], [3.404, 7.878, 21.851], [8.609, 6.628, 20.165], [8.603, 3.919, 19.608], [5.238, 3.898, 19.759], [2.162, 10.426, 16.893], [3.95, 2.647, 13.509], [2.904, 0.672, 14.389], [0.441, 2.193, 15.891], [6.39, 10.231, 12.898], [9.289, 7.944, 11.529], [1.332, 3.216, 17.003], [0.763, 9.814, 14.825], [9.537, 10.216, 14.776], [3.732, 7.151, 18.124], [6.694, 4.766, 11.167], [5.032, 10.424, 18.897], [8.663, 10.353, 16.334], [8.858, 8.862, 13.925], [7.382, 1.697, 17.921], [7.662, 10.189, 11.679], [0.359, 7.008, 13.456], [0.796, 4.025, 13.946], [10.125, 2.826, 14.388], [5.974, 1.363, 12.13]]}, "structure_after_r2SCAN": {"cell_angstrom": [10.5, 10.5, 29.0], "elements": "O Si Si Si O O O Si O O O Si Si O Si O Si Si Si O Si O O Si O O O Si Si O O O O O Si O O Si O O Si O O O O Si O O Si O O O O Si O Si O O O Si Si O O Si O O O O O O O O O O O O O O O Hf O O O Hf O O O Hf O O Hf O Hf O O O O Hf O O O Hf O O Hf O O Hf Hf Hf O O O Hf O Hf O O O O O Hf Hf Hf Hf O O O Hf Hf O O Hf O O O Hf Hf Hf O Hf O O O O O Sr Sr O O Ge O Ge O Ge O Ge Ge O O O O O O Ge O", "tags": "0011110000011011100100011010011000111010011111001101010011111000110111101221211111121212122121112112222112212112212122121212211112221222112122211111111111111111111111", "positions_angstrom": [[3.377, 3.662, 5.817], [4.443, 4.417, 6.801], [7.325, 6.788, 8.839], [1.987, 10.251, 13.586], [6.682, 10.587, 14.555], [8.731, 3.827, 14.579], [4.053, 10.207, 8.266], [3.452, 9.07, 7.263], [10.32, 10.194, 5.631], [0.429, 7.787, 6.914], [9.6, 4.135, 7.129], [3.988, 8.735, 11.969], [4.513, 0.366, 9.647], [0.727, 4.237, 5.173], [6.114, 4.331, 16.186], [5.382, 8.922, 12.785], [9.474, 7.645, 13.067], [1.226, 7.245, 8.262], [0.24, 4.218, 8.247], [3.256, 5.479, 13.282], [5.361, 7.169, 6.745], [0.87, 9.965, 8.086], [9.397, 2.346, 5.14], [9.582, 8.487, 9.987], [0.787, 1.378, 9.878], [4.699, 8.564, 6.359], [8.242, 1.976, 10.325], [9.644, 3.925, 5.542], [10.428, 0.563, 8.761], [5.608, 5.172, 12.391], [9.442, 10.091, 9.64], [4.219, 6.012, 6.678], [7.773, 5.666, 7.773], [6.551, 6.678, 5.753], [1.135, 1.657, 11.467], [3.992, 1.892, 9.803], [10.034, 3.848, 9.643], [0.819, 9.331, 6.586], [3.445, 10.324, 19.007], [2.749, 7.837, 8.101], [1.814, 3.294, 6.02], [8.473, 7.88, 8.977], [1.048, 0.273, 12.348], [2.739, 8.918, 12.981], [6.755, 5.312, 15.09], [4.101, 5.676, 11.932], [6.019, 4.172, 6.408], [0.948, 5.666, 8.359], [7.084, 0.977, 10.835], [6.145, 0.46, 9.627], [9.992, 1.498, 7.507], [8.52, 6.408, 13.553], [1.41, 1.772, 5.61], [4.382, 3.465, 9.802], [2.364, 9.515, 6.135], [7.235, 5.285, 6.263], [3.993, 7.205, 11.403], [2.443, 2.407, 11.856], [0.537, 7.867, 9.604], [9.238, 3.148, 10.862], [8.35, 5.399, 14.812], [4.112, 3.984, 8.326], [5.928, 7.349, 8.273], [10.37, 1.303, 5.926], [7.038, 6.234, 10.314], [10.309, 2.578, 11.921], [1.483, 3.366, 7.618], [5.982, 3.532, 10.167], [3.952, 9.886, 10.822], [8.295, 4.188, 11.669], [3.691, 4.586, 10.783], [8.346, 4.826, 5.147], [0.412, 3.973, 18.146], [3.607, 5.655, 21.973], [10.606, 0.404, 21.97], [8.733, 1.633, 20.104], [7.105, 8.182, 21.783], [3.158, 4.98, 18.862], [1.933, 4.938, 16.223], [2.057, 6.578, 17.56], [5.335, 6.973, 20.172], [1.876, 2.237, 20.187], [10.67, 1.202, 18.355], [10.606, 4.181, 23.359], [9.434, 1.38, 14.013], [8.855, 2.888, 23.73], [10.568, 6.609, 18.199], [1.856, 1.518, 22.253], [2.86, 2.54, 17.634], [5.355, 8.14, 23.738], [3.607, 4.18, 23.356], [7.04, 6.917, 18.195], [5.358, 1.517, 22.253], [6.896, 9.985, 18.314], [1.93, 7.076, 20.232], [9.086, 5.858, 16.177], [3.605, 2.929, 21.769], [6.642, 1.041, 16.242], [5.368, 1.685, 19.827], [1.86, 5.328, 23.79], [3.606, 0.402, 21.967], [8.856, 6.773, 22.27], [1.855, 2.887, 23.723], [5.992, 2.814, 15.612], [1.667, 5.969, 14.362], [8.856, 10.584, 23.787], [10.607, 5.657, 21.977], [7.126, 8.31, 19.654], [10.605, 9.437, 23.365], [8.892, 0.398, 18.313], [2.052, 7.346, 15.805], [5.356, 2.886, 23.725], [10.599, 2.933, 21.772], [8.737, 5.717, 18.166], [5.357, 5.326, 23.788], [10.654, 7.979, 19.652], [10.597, 8.184, 21.784], [8.853, 8.141, 23.745], [1.588, 8.686, 18.439], [7.105, 2.93, 21.77], [4.959, 0.616, 17.105], [8.856, 1.52, 22.255], [7.138, 3.061, 19.488], [5.358, 6.769, 22.266], [7.108, 4.18, 23.358], [9.077, 9.285, 19.45], [5.396, 9.388, 20.102], [4.733, 4.979, 16.657], [3.503, 8.429, 19.698], [3.606, 9.436, 23.362], [7.108, 5.656, 21.975], [1.857, 10.583, 23.784], [10.501, 2.732, 19.626], [5.355, 10.582, 23.784], [1.853, 8.141, 23.737], [8.858, 5.328, 23.791], [5.18, 5.776, 18.481], [3.552, 3.157, 19.495], [7.106, 9.435, 23.364], [6.993, 4.416, 17.63], [1.856, 6.77, 22.267], [7.107, 0.402, 21.97], [3.604, 8.18, 21.781], [8.807, 6.889, 20.094], [8.795, 4.174, 19.534], [5.436, 4.158, 19.698], [2.331, 10.639, 16.839], [4.058, 2.694, 13.441], [3.047, 0.702, 14.305], [0.678, 2.344, 15.777], [6.45, 10.272, 12.912], [9.298, 8.006, 11.501], [1.51, 3.397, 16.908], [0.886, 9.912, 14.815], [9.667, 10.315, 14.741], [3.912, 7.376, 18.034], [6.757, 4.767, 11.145], [5.2, 10.669, 18.846], [8.831, 10.495, 16.306], [8.959, 8.958, 13.918], [7.583, 1.932, 17.837], [7.703, 10.203, 11.68], [0.47, 7.179, 13.392], [0.789, 4.235, 13.87], [10.223, 2.948, 14.338], [6.015, 1.38, 12.106]]}, "run_times": ["melt and quench of 2 cells with the learned potential PET-MAD, 64 runs (166 atoms): 2,012 to 7,295 s each on 4 vCPUs (AMD EPYC, Intel Xeon).", "r²SCAN relaxation, 128 runs (166 atoms): 103 to 1,021 s each on 16 vCPUs (AMD EPYC, Intel Xeon).", "HSE06 single point, 4 runs (166 atoms): 735 to 802 s each on 16 vCPUs (AMD EPYC, Intel Xeon)."]}